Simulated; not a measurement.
{"formula": "ZnRh2O4", "space_group": "Fd-3m", "property": "vacancy", "of": {"defect": "Rh vacancy", "charge": 0}, "method": {"name": "r²SCAN supercell, relaxed in a fixed cell", "program": "dft", "known_error": "In 25 pure metals the vacancy's energy was 0.3 eV from the measured one on average and up to 1.1 eV off, and five vacancies other than O's in compounds with a gap were 0.2 to 1.1 eV too low; no alloy or metallic compound was checked, and of magnetic compounds only two oxides, whose O vacancies were 0.3 and 0.9 eV too high."}, "notes": ["It is in a supercell of 84 atoms that repeats every 10.4 Å.", "In the compound the chemical potential of Rh is at most its element's, and wherever it is lower, the vacancy costs less by as much.", "Only the neutral defect was calculated, though in a crystal with a gap a charged one may cost less.", "The remaining notes are on the crystal's structure and ground state.", "The gap of an oxide of Zn, Cd, In or tetravalent Sn in r²SCAN is often half the real one."], "caution": "Some of these results are doubtful; see the notes after them.", "values": {"formation_energy_with_its_atom_put_in_its_element_eV": 1.96, "the_same_with_no_atom_moved_eV": 3.59, "element_as": "fcc Rh (space group Fm-3m)", "change_of_net_moment_muB": 1.0}, "structure": {"origin_choice": 2, "cell": {"a": 8.521}, "sites": [["Zn", "8a", 0.125, 0.125, 0.125], ["Rh", "16d", 0.5, 0.5, 0.5], ["O", "32e", 0.2599, 0.2599, 0.2599]], "relaxed_in": "r²SCAN", "starting_structure": "a measured one from the Crystallography Open Database"}, "ground_state": {"method": "r²SCAN", "program": "dft", "energy_above_hull_meV_per_atom": 0, "magnetic_order": "none"}, "notes_on_the_results": {"notes": ["Relaxing moves the nearest atoms: 6 O by 0.17 Å outwards.", "The crystal's gap in r²SCAN is 1.38 eV, and the vacancy leaves 3.0 empty states in it, about 0.3 eV above the valence band.", "Many real oxides, nitrides and halides trap a hole on one or two anions beside a cation's vacancy, and a functional without exact exchange tends to spread it. So such a vacancy's empty levels may lie much deeper in the gap, and nothing here shows that it is a shallow acceptor.", "A learned potential (PET-OMat) gave DFT its first guess, and found no other low minimum by pushing the atoms around this vacancy. Three further starting structures for DFT had a new bond between two of the vacancy's anions, or one anion moved into the empty site. Those gave no clearly lower form."]}, "run_times": {"this_property": ["The learned potential PET-OMat, relaxations of a supercell with a vacancy (83 atoms, 1 defect position): 60 s on 16 vCPUs (AMD EPYC).", "r²SCAN relaxation in a fixed cell, 9 runs (6 k-points): from 16 s (83 atoms, 5 steps) to 64 s (83 atoms, 13 steps) on 16 vCPUs (AMD EPYC), summing to 6.0 min.", "r²SCAN single point, 10 runs (83 atoms, spin-polarised): from 23 s (6 k-points) to 71 s (3×3×3 k-mesh) on 16 vCPUs (AMD EPYC), summing to 5.9 min.", "r²SCAN single point, 2 runs (14 atoms): 8 s (36 k-points) and 15 s (162 k-points) on 4 vCPUs (AMD EPYC).", "Together these used 3.5 vCPU-hours.", "Its runs, timed or not, include those on the perfect crystal, but not any shared ones behind its element's energy."]}}